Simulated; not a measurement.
{"formula": "Ti3Nb", "space_group": "I4/mmm", "property": "optical response and colour of a metal", "method": {"name": "r²SCAN", "program": "dft", "known_error": "In our tests on 21 metals, its reflectance near 633 nm missed the measured one by 4 percentage points in the median, but by 19 to 28 in copper, TiN and AuAl₂, and in an earlier test by 38 in VN."}, "notes": ["The spectrum is that of independent particles, without local fields or spin–orbit coupling. The free electrons' damping isn't calculated, but taken as 0.1 eV. The transitions between bands are smeared by 0.1 eV, and their lifetimes, which would smooth peaks and dips, are left out.", "A reflectance is a flat surface's at normal incidence, and the colour is that of its mirror reflection in daylight. They and ε are means over polarisations. The film is free-standing and has that mean ε, and the sunlight is AM1.5G. The sphere is far smaller than the wavelength, and a value for a range is a mean over photon energy. The dip is the lowest clear local minimum from 390 to 750 nm, and its place is only rough.", "These are the figures of the magnetic order that is given, and can change much with that order. The plasma energy and colour can be far off if the moments are false.", "The lowest plasmon is taken as the first energy at which ε₁ rises through zero with an ε₂ under 2, or under 5 if that zero is sharp. The strongest peak of energy loss can lie far higher. Over 8 eV ε₁ often grazes zero, so the plasmon can be many eV wide, and another zero could have counted. Its energy hasn't been tested against measurement.", "The remaining notes are on the crystal's structure and ground state.", "r²SCAN can give a metal moments that are too large, or that the real one lacks, and can choose the wrong order."], "caution": "The crystal's structure or ground state is in some doubt; see the notes after the results.", "values": {"unscreened_plasma_energy_of_free_electrons_eV": 4.06, "least_unscreened_plasma_energy_over_polarisations_eV": 3.95, "polarisation_of_plasmon_and_onset": "none, as they are those of the mean ε", "lowest_plasmon_eV": 9.85, "interband_onset_eV": null, "reflectance_percent": {"450 nm": 52, "550 nm": 54, "633 nm": 56, "650 nm": 57}, "permittivity_at_633_nm": {"ε1": -1.3, "ε2": 18}, "dip_in_reflectance": {"wavelength_nm": 460, "reflectance_percent": 51}, "interband_ε2": {"0.5 eV": 126, "0.75 eV": 71, "1 eV": 42, "1.25 eV": 27, "1.5 eV": 21, "2 eV": 18, "3 eV": 18, "5 eV": 8.3}, "plasmonic_quality_−ε1/ε2_at_633_nm": 0.07, "colour_CIELAB": {"L*": 79, "a*": 1, "b*": 3, "C*": 3}, "sunlight_absorbed_by_an_opaque_piece_percent": 36, "daylight_through_a_10_nm_film_percent": 24, "width_of_hyperbolic_range_eV": 0.0, "absorption_of_a_small_sphere_in_water_um2_per_um3": {"400 to 700 nm": 14, "700 to 1350 nm": 5.0}, "mean_interband_ε2_from_800_to_2500_nm": 51}, "structure": {"cell": {"a": 3.892, "c": 9.28}, "sites": [["Ti", "2a", 0, 0, 0], ["Ti", "4d", 0, 0.5, 0.25], ["Nb", "2b", 0, 0, 0.5]], "relaxed_in": "r²SCAN", "starting_structure": "a calculated one from the Open Quantum Materials Database"}, "ground_state": {"method": "r²SCAN", "program": "dft", "energy_above_hull_meV_per_atom": 92, "magnetic_order": "ferromagnetic"}, "notes_on_the_results": {"notes": ["The free electrons' plasma energy is 4.06 eV (4.0 across c and 4.3 along c). The mean ε₁ first rises through zero at 2.14 eV, but with an ε₂ of 18 that is too damped to count as a plasmon. The lowest zero that is sharp, or has little loss, is the plasmon at 9.85 eV.", "Up to 8 eV, the mean ε₂ of the transitions between bands has a local peak of 4.8 at 7.6 eV. It is already over 1 at 0.3 eV, the lowest energy that is looked at, so no onset is given. A clear window, in which it stays under 1 just above the plasmon, is looked for only where the plasmon lies under 5 eV.", "At 633 nm, by axis, ε is 4.1 + 20i across c and −12 + 15i along c. Depending on the polarisation, it reflects 50% across c and 68% along c, a contrast of 18 points.", "The absorption of a small sphere of it in water has no strong, clear peak between 0.5 and 5 eV, but rises to 49 μm² per μm³ by 5 eV. The sphere's plasmon needs ε₁ near −3.5 and a small ε₂.", "From 1.71 eV to 3.32 eV, ε₁ is negative for one polarisation and positive for another, and that is the widest of several such stretches. But to count as hyperbolic it has to be larger in size than ε₂ in both, and no such range is 0.05 eV wide. Within that stretch it comes nearest at 2.04 eV, where ε is 4.7 + 20i across c and −11 + 14i along c.", "The remaining notes are on the crystal's structure and ground state.", "Another structure of this formula, one from the Materials Project in space group Amm2, lies 23 meV per atom below the crystal."]}, "run_times": {"this_property": ["r²SCAN single point with independent-particle optics (4 atoms, 3,456 k-points, 68 bands, k·p interpolation between the k-points, spin-polarised): 2.9 min on 4 vCPUs (Intel Xeon)."]}}